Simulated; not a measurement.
{"material": "amorphous Ti₀.₇Sr₀.₃O₁.₂₄N₀.₃₁ on 4H-SiC", "family": "amorphous insulators on GaN and silicon carbide", "design": {"channel": "4H-SiC", "host": "Ti", "guest": "Sr", "share": 0.3, "nitrogen": 0.2}, "what": "one cell of amorphous Ti₀.₇Sr₀.₃O₁.₂₄N₀.₃₁", "formula": "Sr12Ti28N12O50", "method": "Quenched from the melt with the learned potential PET-MAD, which also gave the vibrations, and relaxed with its cell in r²SCAN (our DFT code). The gap with vibrations is from one snapshot, so its difference from the gap at rest is noisy. A gap is at Γ. It passes over one filled level for every 20 anions, and up to as many empty ones that are spread over fewer than ten atoms. The optical permittivity is from r²SCAN in VASP.", "check_against_measurements": {"summary": "Barriers for holes were compared with 18 photoemission values from three groups, mostly of simple oxides on GaN. A change of insulator within one group's values was 0.63 eV off, against 1.03 eV for predicting no change, but among the metal oxides alone it was hardly better than predicting no change. Barriers for electrons failed the same check (1.6 eV off, no better than no change), and oxynitrides, the interface's own dipole and the other properties are unchecked.", "properties": {"barrier for holes": {"bar": "missed, with an error in a change of 0.63 eV, where 0.5 was allowed and predicting no change gives 1.03", "least_change_taken_as_resolved": "0.65 eV"}}, "failed": {"barrier for electrons": "an error in a change of 1.63 eV, against a bar of 0.50 and 1.60 for predicting no change"}}, "known_limit": "Against 12 measured cases on GaN and SiC, ten of this method's conduction edges were within about 0.8 eV, as often high as low. MgO's was about 3 eV too low, and that of an oxide of Al and Ti 1.5 eV too high. So a change in the barrier for electrons between insulators was no better than predicting none.", "caveats": ["By our own rule, a cell is partly crystallised if its cations' strongest Bragg peak is over half a perfect crystal's. Glassy ones have 0.15 to 0.4 of it, and some lie between.", "The hybrid's gaps of these glasses can miss those of real films by about 2 eV either way. Silica's is 9.9 eV against a measured 8.9 (Afanas'ev and Stesmans, 2000), and MgO's barriers on GaN are 2.3 eV for holes and 0.1 for electrons, against a measured 1.2 and 2.8 (Supardan and colleagues, 2019)."], "quench_ps": 14.1, "partly_crystallised": false, "gap_ev": {"r2scan": 2.971, "hse06": 3.949, "dielectric_dependent_pbe0": 4.456, "dielectric_dependent_pbe0_with_vibrations": 4.271}, "cations": {"Sr": {"anions_around": 7.0, "median_bond_angstrom": 2.615}, "Ti": {"anions_around": 5.214, "median_bond_angstrom": 1.929}}, "largest_force_left_ev_angstrom": 0.035, "structure_from_learned_potential": {"lattice_angstrom": [[11.305, 0.0, 0.0], [0.0, 11.305, 0.0], [0.0, 0.0, 11.305]], "sites_fractional": [["O", 0.3764, 0.8535, 0.9428], ["Sr", 0.9802, 0.9386, 0.835], ["Ti", 0.2223, 0.1961, 0.361], ["O", 0.7741, 0.8733, 0.6137], ["Sr", 0.477, 0.7, 0.3525], ["O", 0.1698, 0.4241, 0.1484], ["O", 0.4016, 0.9065, 0.1914], ["Sr", 0.7868, 0.5351, 0.6449], ["O", 0.4932, 0.1062, 0.0629], ["O", 0.6642, 0.739, 0.0364], ["Ti", 0.1082, 0.111, 0.6174], ["O", 0.6354, 0.6746, 0.7178], ["O", 0.2142, 0.9946, 0.0001], ["O", 0.0747, 0.1944, 0.0722], ["Ti", 0.3732, 0.3568, 0.5962], ["Ti", 0.6061, 0.7874, 0.5919], ["O", 0.9827, 0.0137, 0.5826], ["N", 0.0563, 0.7871, 0.4377], ["Ti", 0.1466, 0.7702, 0.3082], ["N", 0.7736, 0.493, 0.0725], ["O", 0.5258, 0.4453, 0.3866], ["Ti", 0.6651, 0.3821, 0.0104], ["O", 0.1702, 0.6032, 0.8104], ["Ti", 0.6687, 0.1689, 0.1751], ["N", 0.5443, 0.1069, 0.3006], ["O", 0.8661, 0.7646, 0.1973], ["O", 0.2695, 0.6676, 0.3341], ["O", 0.9815, 0.0545, 0.2502], ["O", 0.1066, 0.7831, 0.939], ["O", 0.3919, 0.5169, 0.1967], ["Ti", 0.9564, 0.6256, 0.3838], ["Ti", 0.2782, 0.9724, 0.8433], ["Ti", 0.0924, 0.0446, 0.1346], ["N", 0.9197, 0.6606, 0.981], ["O", 0.2802, 0.3271, 0.4508], ["O", 0.7869, 0.2309, 0.2541], ["O", 0.1478, 0.0623, 0.767], ["Ti", 0.4192, 0.0814, 0.198], ["O", 0.6667, 0.1977, 0.7116], ["Ti", 0.7559, 0.6532, 0.1294], ["Ti", 0.2301, 0.5761, 0.1832], ["O", 0.5735, 0.9287, 0.6869], ["O", 0.5889, 0.3385, 0.167], ["O", 0.2193, 0.0915, 0.4914], ["O", 0.3974, 0.0486, 0.7882], ["Ti", 0.7086, 0.0133, 0.6722], ["Sr", 0.9004, 0.1597, 0.4243], ["O", 0.9604, 0.9258, 0.0617], ["Ti", 0.0069, 0.757, 0.0811], ["Ti", 0.4881, 0.6098, 0.7023], ["Sr", 0.4901, 0.6158, 0.0305], ["O", 0.2848, 0.2857, 0.9727], ["Ti", 0.6403, 0.2457, 0.5591], ["Ti", 0.8609, 0.9374, 0.216], ["N", 0.055, 0.268, 0.6136], ["Ti", 0.9106, 0.8586, 0.508], ["O", 0.6402, 0.6089, 0.2415], ["O", 0.352, 0.2671, 0.2368], ["Ti", 0.4652, 0.3862, 0.2534], ["Ti", 0.2661, 0.7161, 0.8813], ["N", 0.452, 0.722, 0.5888], ["N", 0.067, 0.6494, 0.2236], ["O", 0.9724, 0.3734, 0.9599], ["N", 0.2741, 0.6853, 0.065], ["Ti", 0.8749, 0.4916, 0.9318], ["Sr", 0.8417, 0.2216, 0.8463], ["O", 0.4913, 0.4554, 0.654], ["O", 0.399, 0.6315, 0.837], ["Sr", 0.1537, 0.3807, 0.8131], ["O", 0.7036, 0.2179, 0.0092], ["Ti", 0.2201, 0.2699, 0.1084], ["Sr", 0.6141, 0.9395, 0.972], ["Ti", 0.2907, 0.8629, 0.0852], ["Sr", 0.4685, 0.2351, 0.8696], ["Sr", 0.1899, 0.6818, 0.5928], ["Ti", 0.6826, 0.5103, 0.3833], ["O", 0.6525, 0.6258, 0.4816], ["O", 0.9927, 0.7656, 0.7117], ["N", 0.232, 0.1031, 0.2174], ["O", 0.3221, 0.2758, 0.7144], ["Sr", 0.9473, 0.3676, 0.1843], ["O", 0.7802, 0.0156, 0.8184], ["N", 0.8305, 0.9306, 0.3838], ["Ti", 0.1257, 0.3808, 0.5115], ["N", 0.7167, 0.0014, 0.1826], ["N", 0.6949, 0.0961, 0.5085], ["O", 0.5299, 0.4274, 0.9509], ["O", 0.0833, 0.2749, 0.3613], ["Sr", 0.4221, 0.0285, 0.5672], ["O", 0.146, 0.8736, 0.1798], ["O", 0.5745, 0.8774, 0.4412], ["O", 0.7272, 0.3765, 0.5003], ["O", 0.2504, 0.8316, 0.758], ["Ti", 0.6621, 0.9954, 0.3713], ["O", 0.0418, 0.5164, 0.4689], ["O", 0.7519, 0.4118, 0.8556], ["Ti", 0.0174, 0.6696, 0.8317], ["O", 0.949, 0.5299, 0.7794], ["O", 0.8442, 0.5219, 0.3228], ["O", 0.8657, 0.6927, 0.4966], ["O", 0.4811, 0.2357, 0.5411], ["O", 0.2288, 0.4641, 0.6103]]}, "structure_after_r2scan": {"lattice_angstrom": [[11.69, 0.061, -0.004], [0.061, 10.96, 0.362], [-0.004, 0.362, 11.035]], "sites_fractional": [["O", 0.3779, 0.856, 0.9538], ["Sr", 0.9563, 0.9289, 0.8186], ["Ti", 0.2132, 0.1988, 0.3646], ["O", 0.8004, 0.8834, 0.6331], ["Sr", 0.4766, 0.6959, 0.3587], ["O", 0.1739, 0.4233, 0.1618], ["O", 0.3958, 0.9081, 0.2109], ["Sr", 0.8208, 0.5351, 0.6318], ["O", 0.4875, 0.1106, 0.0586], ["O", 0.6598, 0.7416, 0.0493], ["Ti", 0.1073, 0.1128, 0.6207], ["O", 0.6487, 0.6441, 0.7218], ["O", 0.2284, 0.0047, 0.0045], ["O", 0.1038, 0.2089, 0.0374], ["Ti", 0.3477, 0.3452, 0.5941], ["Ti", 0.603, 0.7603, 0.5985], ["O", 0.9871, 0.02, 0.5783], ["N", 0.052, 0.7943, 0.4369], ["Ti", 0.1474, 0.7728, 0.3146], ["N", 0.7648, 0.4997, 0.0605], ["O", 0.5623, 0.3857, 0.3947], ["Ti", 0.6663, 0.3981, 0.9787], ["O", 0.1893, 0.595, 0.8258], ["Ti", 0.6603, 0.1732, 0.1601], ["N", 0.547, 0.1143, 0.2934], ["O", 0.8704, 0.7634, 0.204], ["O", 0.2685, 0.6697, 0.3585], ["O", 0.9681, 0.0878, 0.2157], ["O", 0.1193, 0.7844, 0.9423], ["O", 0.3933, 0.5077, 0.2392], ["Ti", 0.9457, 0.6406, 0.3649], ["Ti", 0.2775, 0.9747, 0.8445], ["Ti", 0.0967, 0.058, 0.1238], ["N", 0.9341, 0.6651, 0.9752], ["O", 0.2634, 0.3391, 0.4412], ["O", 0.765, 0.2444, 0.2453], ["O", 0.1371, 0.0504, 0.7746], ["Ti", 0.4197, 0.0862, 0.2], ["O", 0.653, 0.205, 0.7041], ["Ti", 0.7522, 0.6482, 0.1427], ["Ti", 0.2369, 0.5712, 0.2074], ["O", 0.5818, 0.9091, 0.6938], ["O", 0.5627, 0.3606, 0.1296], ["O", 0.2225, 0.088, 0.4995], ["O", 0.3983, 0.0499, 0.7901], ["Ti", 0.7045, 0.0072, 0.673], ["Sr", 0.8835, 0.1764, 0.4327], ["O", 0.9642, 0.9293, 0.0538], ["Ti", 0.0117, 0.7611, 0.0805], ["Ti", 0.5035, 0.5757, 0.7389], ["Sr", 0.4948, 0.5984, 0.0545], ["O", 0.3076, 0.3216, 0.9729], ["Ti", 0.6237, 0.2501, 0.5463], ["Ti", 0.8621, 0.9514, 0.2065], ["N", 0.0421, 0.2706, 0.6226], ["Ti", 0.9138, 0.8654, 0.5074], ["O", 0.6287, 0.5931, 0.2436], ["O", 0.3561, 0.2569, 0.2396], ["Ti", 0.475, 0.3659, 0.2615], ["Ti", 0.2776, 0.7141, 0.8934], ["N", 0.4621, 0.7017, 0.6049], ["N", 0.0734, 0.651, 0.2307], ["O", 0.9547, 0.3654, 0.9683], ["N", 0.284, 0.6818, 0.0851], ["Ti", 0.878, 0.5002, 0.9283], ["Sr", 0.8342, 0.2254, 0.8317], ["O", 0.4572, 0.4378, 0.6681], ["O", 0.4117, 0.6427, 0.8531], ["Sr", 0.1413, 0.367, 0.8219], ["O", 0.6915, 0.2297, 0.9897], ["Ti", 0.2328, 0.2796, 0.1035], ["Sr", 0.5968, 0.9382, 0.9572], ["Ti", 0.2943, 0.8666, 0.0957], ["Sr", 0.4651, 0.249, 0.8507], ["Sr", 0.2082, 0.6844, 0.5986], ["Ti", 0.6916, 0.4937, 0.3851], ["O", 0.6534, 0.6061, 0.4833], ["O", 0.0169, 0.7627, 0.7032], ["N", 0.2199, 0.1103, 0.2201], ["O", 0.2894, 0.2546, 0.7104], ["Sr", 0.9483, 0.3519, 0.1834], ["O", 0.7664, 0.0198, 0.8252], ["N", 0.8337, 0.9507, 0.3789], ["Ti", 0.1073, 0.3854, 0.5104], ["N", 0.7173, 0.0065, 0.172], ["N", 0.6826, 0.0963, 0.5068], ["O", 0.5463, 0.4619, 0.8931], ["O", 0.0718, 0.2699, 0.3697], ["Sr", 0.4245, 0.0124, 0.5752], ["O", 0.146, 0.8811, 0.1786], ["O", 0.5856, 0.8675, 0.4387], ["O", 0.7505, 0.3641, 0.5052], ["O", 0.2668, 0.8324, 0.7577], ["Ti", 0.6653, 0.9957, 0.3683], ["O", 0.0094, 0.5151, 0.4673], ["O", 0.764, 0.4277, 0.837], ["Ti", 0.0418, 0.6658, 0.834], ["O", 0.9715, 0.5269, 0.7823], ["O", 0.8372, 0.5318, 0.305], ["O", 0.8562, 0.7086, 0.4801], ["O", 0.463, 0.2277, 0.5496], ["O", 0.2094, 0.463, 0.6084]]}, "run_times": ["r²SCAN and HSE06 on the channel's crystal in our DFT code (8 atoms): 8 s on 16 vCPUs (Intel Xeon).", "melt, quench and vibrations of the glass with PET-MAD, 6 runs (102 atoms): 1,636 to 1,842 s each on 4 vCPUs (AMD EPYC).", "r²SCAN relaxation of the glass in our DFT code, 6 runs (102 atoms): 152 to 692 s each on 16 vCPUs (AMD EPYC, Intel Xeon).", "levels of the glass in our DFT code, once with HSE06 and twice with dielectric-dependent PBE0, 6 runs (102 atoms): 375 to 669 s each on 16 vCPUs (Intel Xeon).", "melt and quench of the insulator on the channel with PET-MAD, 10 runs (281 atoms): 1,233 to 2,043 s each on 16 vCPUs (AMD EPYC).", "r²SCAN relaxation of the stack in our DFT code, 10 runs (377 atoms): 285 to 644 s each on 16 vCPUs (AMD EPYC, Intel Xeon)."]}